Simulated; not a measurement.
{"formula": "Ti4Mo2Si5", "space_group": "Ibam", "property": "orbital make-up of the electronic states", "method": {"name": "r²SCAN, with Löwdin's projections of the states", "program": "our DFT code", "known_error": "In our tests on 61 crystals, our DFT code and VASP agreed within 0.05 eV on a centre and 1 point on a share nine times in ten, but another choice of orbitals often changes a share by 10 to 60% of itself, and typically moves a centre by 0.1 eV, or by 0.3 for an early metal's d and 0.7 for a metal's p."}, "notes": ["Our DFT code projects the states on free atoms' orbitals, made orthogonal by Löwdin's method, and our own script averages over energy, so counts and shares are approximate.", "A shell's centre is the mean energy of the middle 80% of its filled states, over all its element's atoms, and its marks are the means around their 10% and 90% points. Its count includes its share of the bonds, so a formally empty shell has one too.", "Energies are from the Fermi level, and states are counted down to −17 eV. A shell may have gaps between its marks, so its centre is a mean and needn't be a level. Weight in a distant band can pull a mark far out, and the centre too.", "Densities of states are of both spins, and are converged to about 5%, except beside narrow peaks and in dips. Those at the Fermi level are averaged over about 0.1 eV, so beside a steep edge they take in its tail.", "The rest of the states lies in shells that aren't named, such as most elements' outer s, or in no orbital, as between the atoms. Most metals' empty p shells aren't projected on, so their neighbours' counts and shares take in part of that weight."], "values": {"filled_shells": {"Ti 3d": {"electrons_per_atom": 3.0, "centre_eV": -1.94, "lower_mark_eV": -5.2, "upper_mark_eV": -0.4}, "Mo 4d": {"electrons_per_atom": 5.6, "centre_eV": -2.75, "lower_mark_eV": -6.3, "upper_mark_eV": -0.7}, "Si 3p": {"electrons_per_atom": 2.9, "centre_eV": -3.68, "lower_mark_eV": -7.2, "upper_mark_eV": -1.7}}, "states_at_the_fermi_level_per_eV_per_atom": 0.38, "mean_states_per_eV_per_atom_in_ranges_from_the_fermi_level": {"−1.5 to 0 eV": 0.56, "−0.3 to 0 eV": 0.37, "0 to 0.3 eV": 0.42, "0 to 1.5 eV": 0.65}, "shares_at_the_fermi_level_percent": {"Ti 3d": 62, "Mo 4d": 25, "Si 3p": 7, "the rest": 6}, "states_at_the_fermi_level_per_eV_per_atom_of_its_element": {"Ti 3d": 0.64, "Mo 4d": 0.51, "Si 3p": 0.056}}, "structure": {"cell": {"a": 7.726, "b": 16.459, "c": 5.018}, "sites": [["Ti", "8g", 0, 0.3105, 0.25], ["Ti", "8j", 0.1175, 0.1436, 0], ["Mo", "8j", 0.2468, 0.4354, 0], ["Si", "4a", 0, 0, 0.25], ["Si", "8j", 0.0876, 0.5628, 0], ["Si", "8j", 0.2026, 0.7864, 0]], "relaxed_in": "r²SCAN", "starting_structure": "a calculated one from the Open Quantum Materials Database"}, "ground_state": {"method": "r²SCAN", "program": "our DFT code", "energy_above_hull_meV_per_atom": 2, "magnetic_order": "none"}, "notes_on_the_results": {"notes": ["Within 1.5 eV of the Fermi level the density of states, per eV and atom and averaged over about 0.1 eV, is highest (0.85) at the upper end of that range. Within 1.5 eV of the Fermi level it is lowest (0.34) at −0.10 eV."]}, "run_times": {"this_property": ["Our DFT code, r²SCAN single point with density of states (22 atoms, 8×8×8 k-mesh, 14×14×14 k-mesh for the density of states): 2.2 min on 16 vCPUs (AMD EPYC)."]}}